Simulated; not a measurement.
{"formula": "C6H8BKN4", "space_group": "Cmc2_1", "property": "infrared spectrum", "method": {"name": "r²SCAN+rVV10, from the harmonic vibrations at Γ and the Born charges, with the response to a field in r²SCAN", "program": "dft", "known_error": "In our tests of r²SCAN on 200 measured infrared and Raman lines of 41 crystals, half of the frequencies were within 1.6% and nine in ten within 7%, soft ones worst, but no intensity was compared with a measurement."}, "notes": ["By symmetry, the optical modes are 28A2, seen in Raman spectra alone; and 31A1 + 27B1 + 31B2, seen in both Raman and infrared spectra.", "Only a few kinds of bond are examined in naming a mode's motion, so it may also stretch others.", "The lines are at their harmonic, transverse frequencies. Stability away from Γ wasn't calculated. Intensities are areas, averaged over directions and for a mole of the formula as it's written. A relative one has the largest as 100, and is null where symmetry forbids the line. Brackets give the direction of the field that is absorbed. Only the main shares of the kinetic energy are given.", "Harmonic stretches of bonds to H lie several per cent above the real ones.", "The remaining notes are on the crystal's structure and ground state.", "The gap in r²SCAN+rVV10 is typically 20 to 30% too narrow, by our tests."], "caution": "Some of these results are doubtful; see the notes after them.", "structure": {"cell": {"a": 16.844, "b": 5.745, "c": 8.62}, "sites": [["K", "4a", 0, 0.0418, -0.0046], ["B", "4a", 0, 0.4872, 0.2285], ["C", "8b", 0.1271, 0.434, 0.8969], ["C", "8b", 0.161, 0.1023, 0.7881], ["C", "8b", 0.1828, 0.2571, 0.9065], ["N", "8b", 0.0759, 0.3821, 0.7812], ["N", "8b", 0.0966, 0.1778, 0.7126], ["H", "4a", 0, 0.2953, 0.2868], ["H", "4a", 0, 0.4811, 0.0885], ["H", "8b", 0.12, 0.4101, 0.4655], ["H", "8b", 0.189, 0.059, 0.2539], ["H", "8b", 0.2322, 0.2453, 0.9856]], "relaxed_in": "r²SCAN+rVV10", "starting_structure": "a measured one from the Crystallography Open Database"}, "values": {"infrared_active_lines": 89, "strongest_line_cm-1": 2476, "its_intensity_km_per_mol": 410, "total_intensity_km_per_mol": 2706, "highest_polar_longitudinal_frequency_cm-1": 3243, "lines": [{"frequency_cm-1": 70, "symmetry": "B1 (∥ a)", "relative_intensity": 0, "raman_active": true, "kinetic_energy": "C 62%, N 15%", "motion": "turns C₆H₈BN₄ groups"}, {"frequency_cm-1": 71, "symmetry": "A2", "relative_intensity": null, "raman_active": true, "kinetic_energy": "C 46%, K 34%", "motion": "turns C₆H₈BN₄ groups"}, {"frequency_cm-1": 77, "symmetry": "A1 (∥ c)", "relative_intensity": 0, "raman_active": true, "kinetic_energy": "C 58%, N 29%", "motion": "shifts C₆H₈BN₄ groups"}, {"frequency_cm-1": 79, "symmetry": "A2", "relative_intensity": null, "raman_active": true, "kinetic_energy": "C 45%, N 35%", "motion": "shifts C₆H₈BN₄ groups"}, {"frequency_cm-1": 92, "symmetry": "A2", "relative_intensity": null, "raman_active": true, "kinetic_energy": "C 61%, N 27%", "motion": "turns C₆H₈BN₄ groups"}, {"frequency_cm-1": 93, "symmetry": "B2 (∥ b)", "relative_intensity": 0, "raman_active": true, "kinetic_energy": "C 54%, K 19%"}, {"frequency_cm-1": 98, "symmetry": "A1 (∥ c)", "relative_intensity": 0, "raman_active": true, "kinetic_energy": "C 39%, N 22%, H 15%", "motion": "turns C₆H₈BN₄ groups"}, {"frequency_cm-1": 99, "symmetry": "B1 (∥ a)", "relative_intensity": 0, "raman_active": true, "kinetic_energy": "C 54%, N 38%", "motion": "turns C₆H₈BN₄ groups"}, {"frequency_cm-1": 105, "symmetry": "A1 (∥ c)", "relative_intensity": 1, "raman_active": true, "kinetic_energy": "K 76%, C 18%"}, {"frequency_cm-1": 106, "symmetry": "B2 (∥ b)", "relative_intensity": 3, "raman_active": true, "kinetic_energy": "C 41%, K 40%"}, {"frequency_cm-1": 127, "symmetry": "B1 (∥ a)", "relative_intensity": 0, "raman_active": true, "kinetic_energy": "C 62%, K 15%"}, {"frequency_cm-1": 128, "symmetry": "A2", "relative_intensity": null, "raman_active": true, "kinetic_energy": "C 51%, N 32%", "motion": "bends C₆H₈BN₄ groups"}, {"frequency_cm-1": 130, "symmetry": "B2 (∥ b)", "relative_intensity": 0, "raman_active": true, "kinetic_energy": "N 33%, C 29%, B 20%"}, {"frequency_cm-1": 134, "symmetry": "A1 (∥ c)", "relative_intensity": 0, "raman_active": true, "kinetic_energy": "C 48%, N 23%", "motion": "bends C₆H₈BN₄ groups"}, {"frequency_cm-1": 137, "symmetry": "A2", "relative_intensity": null, "raman_active": true, "kinetic_energy": "K 55%, C 33%"}, {"frequency_cm-1": 140, "symmetry": "B2 (∥ b)", "relative_intensity": 2, "raman_active": true, "kinetic_energy": "C 57%, N 26%", "motion": "bends C₆H₈BN₄ groups"}, {"frequency_cm-1": 152, "symmetry": "B2 (∥ b)", "relative_intensity": 5, "raman_active": true, "kinetic_energy": "K 31%, N 29%, C 27%", "motion": "bends C₆H₈BN₄ groups"}, {"frequency_cm-1": 152, "symmetry": "B1 (∥ a)", "relative_intensity": 8, "raman_active": true, "kinetic_energy": "K 52%, N 23%, C 20%"}, {"frequency_cm-1": 161, "symmetry": "A1 (∥ c)", "relative_intensity": 0, "raman_active": true, "kinetic_energy": "C 36%, K 31%, N 22%", "motion": "bends C₆H₈BN₄ groups"}, {"frequency_cm-1": 172, "symmetry": "A1 (∥ c)", "relative_intensity": 14, "raman_active": true, "kinetic_energy": "K 46%, N 26%, C 19%"}, {"frequency_cm-1": 177, "symmetry": "B2 (∥ b)", "relative_intensity": 3, "raman_active": true, "kinetic_energy": "K 78%"}, {"frequency_cm-1": 206, "symmetry": "A2", "relative_intensity": null, "raman_active": true, "kinetic_energy": "N 54%, C 35%", "motion": "bends C₆H₈BN₄ groups"}, {"frequency_cm-1": 211, "symmetry": "B1 (∥ a)", "relative_intensity": 0, "raman_active": true, "kinetic_energy": "N 53%, C 37%", "motion": "bends C₆H₈BN₄ groups"}, {"frequency_cm-1": 262, "symmetry": "B1 (∥ a)", "relative_intensity": 0, "raman_active": true, "kinetic_energy": "N 57%, C 30%", "motion": "bends C₆H₈BN₄ groups"}, {"frequency_cm-1": 264, "symmetry": "A2", "relative_intensity": null, "raman_active": true, "kinetic_energy": "N 55%, C 32%", "motion": "bends C₆H₈BN₄ groups"}, {"frequency_cm-1": 332, "symmetry": "A1 (∥ c)", "relative_intensity": 0, "raman_active": true, "kinetic_energy": "N 47%, C 44%", "motion": "bends C₆H₈BN₄ groups"}, {"frequency_cm-1": 334, "symmetry": "B2 (∥ b)", "relative_intensity": 3, "raman_active": true, "kinetic_energy": "N 50%, C 42%", "motion": "bends C₆H₈BN₄ groups"}, {"frequency_cm-1": 375, "symmetry": "A1 (∥ c)", "relative_intensity": 0, "raman_active": true, "kinetic_energy": "H 52%, B 25%", "motion": "bends C₆H₈BN₄ groups"}, {"frequency_cm-1": 390, "symmetry": "B2 (∥ b)", "relative_intensity": 0, "raman_active": true, "kinetic_energy": "H 51%, B 26%", "motion": "bends C₆H₈BN₄ groups"}, {"frequency_cm-1": 638, "symmetry": "B2 (∥ b)", "relative_intensity": 0, "raman_active": true, "kinetic_energy": "C 48%, B 21%, H 20%", "motion": "bends C₆H₈BN₄ groups"}, {"frequency_cm-1": 643, "symmetry": "A2", "relative_intensity": null, "raman_active": true, "kinetic_energy": "C 59%, H 24%", "motion": "bends C₆H₈BN₄ groups"}, {"frequency_cm-1": 645, "symmetry": "A1 (∥ c)", "relative_intensity": 1, "raman_active": true, "kinetic_energy": "C 47%, B 24%, H 18%", "motion": "bends C₆H₈BN₄ groups"}, {"frequency_cm-1": 648, "symmetry": "B1 (∥ a)", "relative_intensity": 5, "raman_active": true, "kinetic_energy": "C 63%, H 24%", "motion": "bends C₆H₈BN₄ groups"}, {"frequency_cm-1": 660, "symmetry": "A2", "relative_intensity": null, "raman_active": true, "kinetic_energy": "B 49%, C 24%, H 20%", "motion": "bends C₆H₈BN₄ groups"}, {"frequency_cm-1": 661, "symmetry": "A1 (∥ c)", "relative_intensity": 7, "raman_active": true, "kinetic_energy": "C 40%, B 22%, N 21%", "motion": "bends C₆H₈BN₄ groups"}, {"frequency_cm-1": 662, "symmetry": "B2 (∥ b)", "relative_intensity": 4, "raman_active": true, "kinetic_energy": "C 37%, B 25%, N 24%", "motion": "bends C₆H₈BN₄ groups"}, {"frequency_cm-1": 663, "symmetry": "B1 (∥ a)", "relative_intensity": 10, "raman_active": true, "kinetic_energy": "B 54%, C 21%, H 18%", "motion": "bends C₆H₈BN₄ groups"}, {"frequency_cm-1": 690, "symmetry": "B1 (∥ a)", "relative_intensity": 1, "raman_active": true, "kinetic_energy": "N 72%, C 22%", "motion": "bends C₆H₈BN₄ groups"}, {"frequency_cm-1": 692, "symmetry": "A2", "relative_intensity": null, "raman_active": true, "kinetic_energy": "N 72%, C 21%", "motion": "bends C₆H₈BN₄ groups"}, {"frequency_cm-1": 740, "symmetry": "A1 (∥ c)", "relative_intensity": 2, "raman_active": true, "kinetic_energy": "N 61%, B 21%", "motion": "bends C₆H₈BN₄ groups"}, {"frequency_cm-1": 743, "symmetry": "B2 (∥ b)", "relative_intensity": 3, "raman_active": true, "kinetic_energy": "N 60%, B 21%", "motion": "bends C₆H₈BN₄ groups"}, {"frequency_cm-1": 786, "symmetry": "A1 (∥ c)", "relative_intensity": 35, "raman_active": true, "kinetic_energy": "H 84%", "motion": "bends C₆H₈BN₄ groups"}, {"frequency_cm-1": 793, "symmetry": "B1 (∥ a)", "relative_intensity": 26, "raman_active": true, "kinetic_energy": "H 84%", "motion": "bends C₆H₈BN₄ groups"}, {"frequency_cm-1": 795, "symmetry": "A2", "relative_intensity": null, "raman_active": true, "kinetic_energy": "H 85%", "motion": "bends C₆H₈BN₄ groups"}, {"frequency_cm-1": 804, "symmetry": "B2 (∥ b)", "relative_intensity": 20, "raman_active": true, "kinetic_energy": "H 85%", "motion": "bends C₆H₈BN₄ groups"}, {"frequency_cm-1": 874, "symmetry": "A1 (∥ c)", "relative_intensity": 12, "raman_active": true, "kinetic_energy": "H 71%, C 16%", "motion": "bends C₆H₈BN₄ groups"}, {"frequency_cm-1": 880, "symmetry": "B1 (∥ a)", "relative_intensity": 0, "raman_active": true, "kinetic_energy": "H 77%, C 22%", "motion": "bends C₆H₈BN₄ groups"}, {"frequency_cm-1": 883, "symmetry": "B2 (∥ b)", "relative_intensity": 0, "raman_active": true, "kinetic_energy": "H 78%, C 21%", "motion": "bends C₆H₈BN₄ groups"}, {"frequency_cm-1": 884, "symmetry": "A2", "relative_intensity": null, "raman_active": true, "kinetic_energy": "H 78%, C 21%", "motion": "bends C₆H₈BN₄ groups"}, {"frequency_cm-1": 889, "symmetry": "A1 (∥ c)", "relative_intensity": 7, "raman_active": true, "kinetic_energy": "H 58%, B 26%", "motion": "bends C₆H₈BN₄ groups"}, {"frequency_cm-1": 893, "symmetry": "B2 (∥ b)", "relative_intensity": 3, "raman_active": true, "kinetic_energy": "H 54%, B 29%", "motion": "bends C₆H₈BN₄ groups"}, {"frequency_cm-1": 897, "symmetry": "B2 (∥ b)", "relative_intensity": 0, "raman_active": true, "kinetic_energy": "H 73%, C 22%", "motion": "bends C₆H₈BN₄ groups"}, {"frequency_cm-1": 897, "symmetry": "A2", "relative_intensity": null, "raman_active": true, "kinetic_energy": "H 75%, C 24%", "motion": "bends C₆H₈BN₄ groups"}, {"frequency_cm-1": 908, "symmetry": "B1 (∥ a)", "relative_intensity": 0, "raman_active": true, "kinetic_energy": "H 74%, C 25%", "motion": "bends C₆H₈BN₄ groups"}, {"frequency_cm-1": 909, "symmetry": "A1 (∥ c)", "relative_intensity": 1, "raman_active": true, "kinetic_energy": "H 76%, C 22%", "motion": "bends C₆H₈BN₄ groups"}, {"frequency_cm-1": 931, "symmetry": "A1 (∥ c)", "relative_intensity": 0, "raman_active": true, "kinetic_energy": "C 75%, N 15%", "motion": "bends C₆H₈BN₄ groups"}, {"frequency_cm-1": 936, "symmetry": "B1 (∥ a)", "relative_intensity": 0, "raman_active": true, "kinetic_energy": "C 72%", "motion": "bends C₆H₈BN₄ groups"}, {"frequency_cm-1": 937, "symmetry": "B2 (∥ b)", "relative_intensity": 0, "raman_active": true, "kinetic_energy": "C 74%", "motion": "bends C₆H₈BN₄ groups"}, {"frequency_cm-1": 939, "symmetry": "A2", "relative_intensity": null, "raman_active": true, "kinetic_energy": "C 74%, N 15%", "motion": "bends C₆H₈BN₄ groups"}, {"frequency_cm-1": 970, "symmetry": "B1 (∥ a)", "relative_intensity": 20, "raman_active": true, "kinetic_energy": "N 43%, H 42%", "motion": "bends C₆H₈BN₄ groups"}, {"frequency_cm-1": 970, "symmetry": "A2", "relative_intensity": null, "raman_active": true, "kinetic_energy": "H 42%, N 42%, C 16%", "motion": "bends C₆H₈BN₄ groups"}, {"frequency_cm-1": 975, "symmetry": "B2 (∥ b)", "relative_intensity": 0, "raman_active": true, "kinetic_energy": "H 42%, N 30%, C 26%", "motion": "bends C₆H₈BN₄ groups"}, {"frequency_cm-1": 977, "symmetry": "A1 (∥ c)", "relative_intensity": 3, "raman_active": true, "kinetic_energy": "H 43%, N 30%, C 26%", "motion": "bends C₆H₈BN₄ groups"}, {"frequency_cm-1": 1008, "symmetry": "B1 (∥ a)", "relative_intensity": 0, "raman_active": true, "kinetic_energy": "H 80%", "motion": "bends C₆H₈BN₄ groups"}, {"frequency_cm-1": 1011, "symmetry": "A2", "relative_intensity": null, "raman_active": true, "kinetic_energy": "H 81%", "motion": "bends C₆H₈BN₄ groups"}, {"frequency_cm-1": 1064, "symmetry": "A1 (∥ c)", "relative_intensity": 11, "raman_active": true, "kinetic_energy": "H 57%, N 26%, C 16%", "motion": "bends C₆H₈BN₄ groups"}, {"frequency_cm-1": 1066, "symmetry": "B2 (∥ b)", "relative_intensity": 1, "raman_active": true, "kinetic_energy": "H 55%, N 27%, C 17%", "motion": "bends C₆H₈BN₄ groups"}, {"frequency_cm-1": 1068, "symmetry": "A2", "relative_intensity": null, "raman_active": true, "kinetic_energy": "H 67%, N 18%", "motion": "bends C₆H₈BN₄ groups"}, {"frequency_cm-1": 1073, "symmetry": "B1 (∥ a)", "relative_intensity": 23, "raman_active": true, "kinetic_energy": "H 68%, N 20%", "motion": "bends C₆H₈BN₄ groups"}, {"frequency_cm-1": 1098, "symmetry": "B1 (∥ a)", "relative_intensity": 10, "raman_active": true, "kinetic_energy": "H 48%, C 38%", "motion": "bends C₆H₈BN₄ groups"}, {"frequency_cm-1": 1101, "symmetry": "A2", "relative_intensity": null, "raman_active": true, "kinetic_energy": "H 47%, C 37%", "motion": "bends C₆H₈BN₄ groups"}, {"frequency_cm-1": 1104, "symmetry": "A1 (∥ c)", "relative_intensity": 5, "raman_active": true, "kinetic_energy": "H 50%, C 36%"}, {"frequency_cm-1": 1106, "symmetry": "B2 (∥ b)", "relative_intensity": 2, "raman_active": true, "kinetic_energy": "H 51%, C 35%", "motion": "bends C₆H₈BN₄ groups"}, {"frequency_cm-1": 1154, "symmetry": "A2", "relative_intensity": null, "raman_active": true, "kinetic_energy": "H 70%, B 18%", "motion": "bends C₆H₈BN₄ groups"}, {"frequency_cm-1": 1158, "symmetry": "B1 (∥ a)", "relative_intensity": 77, "raman_active": true, "kinetic_energy": "H 71%, B 20%", "motion": "bends C₆H₈BN₄ groups"}, {"frequency_cm-1": 1202, "symmetry": "B1 (∥ a)", "relative_intensity": 5, "raman_active": true, "kinetic_energy": "N 51%, H 37%"}, {"frequency_cm-1": 1202, "symmetry": "B2 (∥ b)", "relative_intensity": 8, "raman_active": true, "kinetic_energy": "H 66%, N 20%", "motion": "bends C₆H₈BN₄ groups"}, {"frequency_cm-1": 1202, "symmetry": "A2", "relative_intensity": null, "raman_active": true, "kinetic_energy": "N 54%, H 33%"}, {"frequency_cm-1": 1206, "symmetry": "A1 (∥ c)", "relative_intensity": 0, "raman_active": true, "kinetic_energy": "H 66%, N 24%", "motion": "bends C₆H₈BN₄ groups"}, {"frequency_cm-1": 1209, "symmetry": "A1 (∥ c)", "relative_intensity": 0, "raman_active": true, "kinetic_energy": "N 59%, C 22%, H 18%"}, {"frequency_cm-1": 1210, "symmetry": "B2 (∥ b)", "relative_intensity": 4, "raman_active": true, "kinetic_energy": "N 64%, H 17%, C 16%"}, {"frequency_cm-1": 1210, "symmetry": "B1 (∥ a)", "relative_intensity": 7, "raman_active": true, "kinetic_energy": "H 40%, N 36%, C 23%"}, {"frequency_cm-1": 1212, "symmetry": "A2", "relative_intensity": null, "raman_active": true, "kinetic_energy": "H 46%, N 31%, C 20%"}, {"frequency_cm-1": 1221, "symmetry": "A1 (∥ c)", "relative_intensity": 5, "raman_active": true, "kinetic_energy": "H 77%", "motion": "bends C₆H₈BN₄ groups"}, {"frequency_cm-1": 1221, "symmetry": "B2 (∥ b)", "relative_intensity": 9, "raman_active": true, "kinetic_energy": "H 78%", "motion": "bends C₆H₈BN₄ groups"}, {"frequency_cm-1": 1304, "symmetry": "B2 (∥ b)", "relative_intensity": 0, "raman_active": true, "kinetic_energy": "N 47%, C 35%, H 17%"}, {"frequency_cm-1": 1304, "symmetry": "A1 (∥ c)", "relative_intensity": 4, "raman_active": true, "kinetic_energy": "N 48%, C 34%, H 17%"}, {"frequency_cm-1": 1306, "symmetry": "A2", "relative_intensity": null, "raman_active": true, "kinetic_energy": "N 47%, C 33%, H 17%"}, {"frequency_cm-1": 1307, "symmetry": "B1 (∥ a)", "relative_intensity": 19, "raman_active": true, "kinetic_energy": "N 47%, C 34%, H 17%"}, {"frequency_cm-1": 1406, "symmetry": "B1 (∥ a)", "relative_intensity": 13, "raman_active": true, "kinetic_energy": "C 46%, N 32%, H 21%"}, {"frequency_cm-1": 1407, "symmetry": "A2", "relative_intensity": null, "raman_active": true, "kinetic_energy": "C 46%, N 32%, H 21%"}, {"frequency_cm-1": 1414, "symmetry": "A1 (∥ c)", "relative_intensity": 3, "raman_active": true, "kinetic_energy": "C 57%, N 26%, H 17%"}, {"frequency_cm-1": 1415, "symmetry": "B2 (∥ b)", "relative_intensity": 18, "raman_active": true, "kinetic_energy": "C 55%, N 27%, H 18%"}, {"frequency_cm-1": 1440, "symmetry": "B1 (∥ a)", "relative_intensity": 0, "raman_active": true, "kinetic_energy": "C 70%, H 21%", "motion": "stretches C–C antisymmetrically"}, {"frequency_cm-1": 1440, "symmetry": "A2", "relative_intensity": null, "raman_active": true, "kinetic_energy": "C 70%, H 21%", "motion": "stretches C–C antisymmetrically"}, {"frequency_cm-1": 1441, "symmetry": "B2 (∥ b)", "relative_intensity": 2, "raman_active": true, "kinetic_energy": "C 62%, H 21%, N 16%"}, {"frequency_cm-1": 1442, "symmetry": "A1 (∥ c)", "relative_intensity": 2, "raman_active": true, "kinetic_energy": "C 60%, H 21%, N 18%"}, {"frequency_cm-1": 1520, "symmetry": "B2 (∥ b)", "relative_intensity": 3, "raman_active": true, "kinetic_energy": "C 68%, H 20%"}, {"frequency_cm-1": 1520, "symmetry": "A2", "relative_intensity": null, "raman_active": true, "kinetic_energy": "C 69%, H 21%"}, {"frequency_cm-1": 1524, "symmetry": "A1 (∥ c)", "relative_intensity": 2, "raman_active": true, "kinetic_energy": "C 68%, H 20%"}, {"frequency_cm-1": 1524, "symmetry": "B1 (∥ a)", "relative_intensity": 9, "raman_active": true, "kinetic_energy": "C 68%, H 22%"}, {"frequency_cm-1": 2476, "symmetry": "B2 (∥ b)", "relative_intensity": 100, "raman_active": true, "kinetic_energy": "H 95%", "motion": "stretches B–H symmetrically"}, {"frequency_cm-1": 2478, "symmetry": "A1 (∥ c)", "relative_intensity": 4, "raman_active": true, "kinetic_energy": "H 95%", "motion": "stretches B–H symmetrically"}, {"frequency_cm-1": 2515, "symmetry": "A1 (∥ c)", "relative_intensity": 94, "raman_active": true, "kinetic_energy": "H 90%", "motion": "stretches B–H antisymmetrically"}, {"frequency_cm-1": 2527, "symmetry": "B2 (∥ b)", "relative_intensity": 2, "raman_active": true, "kinetic_energy": "H 90%", "motion": "stretches B–H antisymmetrically"}, {"frequency_cm-1": 3215, "symmetry": "A1 (∥ c)", "relative_intensity": 2, "raman_active": true, "kinetic_energy": "H 92%", "motion": "stretches C–H"}, {"frequency_cm-1": 3216, "symmetry": "B2 (∥ b)", "relative_intensity": 1, "raman_active": true, "kinetic_energy": "H 92%", "motion": "stretches C–H"}, {"frequency_cm-1": 3216, "symmetry": "B1 (∥ a)", "relative_intensity": 0, "raman_active": true, "kinetic_energy": "H 92%", "motion": "stretches C–H"}, {"frequency_cm-1": 3217, "symmetry": "A2", "relative_intensity": null, "raman_active": true, "kinetic_energy": "H 92%", "motion": "stretches C–H"}, {"frequency_cm-1": 3222, "symmetry": "A1 (∥ c)", "relative_intensity": 5, "raman_active": true, "kinetic_energy": "H 91%", "motion": "stretches C–H"}, {"frequency_cm-1": 3222, "symmetry": "B2 (∥ b)", "relative_intensity": 0, "raman_active": true, "kinetic_energy": "H 91%", "motion": "stretches C–H"}, {"frequency_cm-1": 3222, "symmetry": "B1 (∥ a)", "relative_intensity": 0, "raman_active": true, "kinetic_energy": "H 91%", "motion": "stretches C–H"}, {"frequency_cm-1": 3222, "symmetry": "A2", "relative_intensity": null, "raman_active": true, "kinetic_energy": "H 91%", "motion": "stretches C–H"}, {"frequency_cm-1": 3241, "symmetry": "A2", "relative_intensity": null, "raman_active": true, "kinetic_energy": "H 90%", "motion": "stretches C–H"}, {"frequency_cm-1": 3242, "symmetry": "B1 (∥ a)", "relative_intensity": 0, "raman_active": true, "kinetic_energy": "H 90%", "motion": "stretches C–H"}, {"frequency_cm-1": 3243, "symmetry": "B2 (∥ b)", "relative_intensity": 0, "raman_active": true, "kinetic_energy": "H 90%", "motion": "stretches C–H"}, {"frequency_cm-1": 3243, "symmetry": "A1 (∥ c)", "relative_intensity": 2, "raman_active": true, "kinetic_energy": "H 90%", "motion": "stretches C–H"}]}, "ground_state": {"method": "r²SCAN+rVV10", "program": "dft", "energy_above_hull_meV_per_atom": 253, "magnetic_order": "none"}, "notes_on_the_results": {"notes": ["The second strongest line, at 2515 cm⁻¹, is 94% as strong as the strongest, so a small error could make them change places.", "The Born charges, as means over directions and each element's atoms, are 1.16 for K, 1.26 for B, −0.05 for C, −0.56 for N and 0.02 for H. A line's dipole needn't follow from the mean Born charges, since their principal values run from 0.80 to 1.75 for B, from −0.40 to 0.59 for C, from −1.31 to −0.07 for N and from −0.59 to 0.30 for H.", "The remaining notes are on the crystal's structure and ground state.", "Its volume ends 5% smaller than in the measured structure from which it began. The calculation leaves out thermal and zero-point expansion."]}, "run_times": {"this_property": ["r²SCAN+rVV10 finite-difference Γ-point phonons with their ground state (40 atoms, 24 k-points): 3.4 min on 16 vCPUs (AMD EPYC).", "r²SCAN DFPT permittivity and Born charges with their ground state (40 atoms, 24 k-points, further k-points of its own for the field's response): 15 s on 16 vCPUs (AMD EPYC).", "Together these used 58 vCPU-minutes."]}}